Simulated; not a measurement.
{"formula": "ScTi2N", "space_group": "Cmmm", "property": "plasma frequency and Fermi velocity", "method": {"name": "r²SCAN", "program": "The DFT code and BoltzTraP2 26.3.1", "known_error": "In our tests on 28 metals, its plasma frequencies missed the measured ones by 13% in the median and were mostly too high, most of all in the magnets Fe and FeSn, at 1.7 and 2.6 times the measured."}, "notes": ["BoltzTraP2 interpolated the bands from 546 irreducible k-points. The sums over the Fermi surface are at 300 K, without spin–orbit coupling. The plasma frequency is Drude's, unscreened. All electrons are taken to have one mean free path λ, which isn't calculated. Correlations that make electrons heavier are left out."], "structure": {"cell": {"a": 4.588, "b": 8.675, "c": 3.039}, "sites": [["Sc", "2a", 0, 0, 0], ["Ti", "4j", 0, 0.3415, 0.5], ["N", "2b", 0.5, 0, 0]], "relaxed_in": "r²SCAN", "starting_structure": "a calculated one from the Alexandria database"}, "values": {"plasma_frequency_eV": 3.66, "rms_fermi_velocity_1e5_m_per_s": 2.9, "resistivity_times_mean_free_path_1e-16_ohm_m2": 11.8, "lowest_plasma_frequency_eV": 3.08, "highest_plasma_frequency_eV": 4.02, "resistivity_times_mean_free_path_along_best_axis_1e-16_ohm_m2": 10.1, "resistivity_times_mean_free_path_along_worst_axis_1e-16_ohm_m2": 13.6}, "ground_state": {"method": "r²SCAN", "program": "dft", "energy_above_hull_meV_per_atom": 77, "magnetic_order": "none"}, "notes_on_the_results": {"notes": ["The plasma frequency is 4.02 eV along c, 3.80 along b and 3.08 along a, with a root mean square of 3.66. On their own k-mesh, these sums have 0.92 states per eV and atom at the Fermi level.", "The resistivity times λ is 10.1 × 10⁻¹⁶ Ω m² along c, 12.3 along b and 13.6 along a, with a harmonic mean of 11.8."]}, "run_times": {"this_property": ["r²SCAN single point with band energies, 3 runs (4 atoms, 800 k-points): from 9 s (bands at 207 k-points) to 12 s (bands at 546 k-points) on 4 vCPUs (AMD EPYC), summing to 32 s.", "BoltzTraP2, band interpolation and Boltzmann transport, 2 runs (4 atoms, 3 bands): 3 s (207 irreducible k-points) and 3 s (546 irreducible k-points) on 4 vCPUs (AMD EPYC).", "Together these used 2.5 vCPU-minutes."]}}